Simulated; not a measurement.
{"formula": "CaLaMg2Au4", "space_group": "R-3m", "property": "optical response and colour of a metal", "method": {"name": "r²SCAN", "program": "dft", "known_error": "In our tests on 21 metals, its reflectance near 633 nm missed the measured one by 4 percentage points in the median, but by 19 to 28 in copper, TiN and AuAl₂, and in an earlier test by 38 in VN."}, "notes": ["The spectrum is that of independent particles, without local fields or spin–orbit coupling. The free electrons' damping isn't calculated, but taken as 0.1 eV. The transitions between bands are smeared by 0.1 eV, and their lifetimes, which would smooth peaks and dips, are left out.", "A reflectance is a flat surface's at normal incidence, and the colour is that of its mirror reflection in daylight. They and ε are means over polarisations. The film is free-standing and has that mean ε, and the sunlight is AM1.5G. The sphere is far smaller than the wavelength, and a value for a range is a mean over photon energy.", "r²SCAN puts the filled d bands of Au too high, so any transitions from them begin too low, in a true metal by some tenths of an eV. r²SCAN misplaces the f levels of La, so the transitions from or to them are unreliable.", "The lowest plasmon is taken as the first energy at which ε₁ rises through zero with an ε₂ under 2, or under 5 if that zero is sharp. The strongest peak of energy loss can lie far higher. Over 8 eV ε₁ often grazes zero, so the plasmon can be many eV wide, and another zero could have counted. Its energy hasn't been tested against measurement."], "structure": {"cell": {"a": 4.688, "c": 28.571}, "sites": [["Ca", "3a", 0, 0, 0], ["La", "3b", 0, 0, 0.5], ["Mg", "6c", 0, 0, 0.2549], ["Au", "6c", 0, 0, 0.1058], ["Au", "6c", 0, 0, 0.3901]], "relaxed_in": "r²SCAN", "starting_structure": "a calculated one from the Alexandria database"}, "values": {"unscreened_plasma_energy_of_free_electrons_eV": 4.74, "least_unscreened_plasma_energy_over_polarisations_eV": 3.67, "polarisation_of_plasmon_and_onset": "across c", "lowest_plasmon_eV": 10.34, "interband_onset_eV": null, "reflectance_percent": {"450 nm": 54, "550 nm": 59, "633 nm": 63, "650 nm": 64}, "permittivity_at_633_nm": {"ε1": -8.3, "ε2": 11}, "interband_ε2": {"0.5 eV": 82, "0.75 eV": 30, "1 eV": 19, "1.25 eV": 21, "1.5 eV": 16, "2 eV": 10, "3 eV": 7.4, "5 eV": 5.3}, "plasmonic_quality_−ε1/ε2_at_633_nm": 0.76, "colour_CIELAB": {"L*": 82, "a*": 0, "b*": 6, "C*": 6}, "sunlight_absorbed_by_an_opaque_piece_percent": 33, "daylight_through_a_10_nm_film_percent": 39, "width_of_hyperbolic_range_eV": 0.0, "absorption_of_a_small_sphere_in_water_um2_per_um3": {"400 to 700 nm": 30, "700 to 1350 nm": 5.3}, "mean_interband_ε2_from_800_to_2500_nm": 28}, "ground_state": {"method": "r²SCAN", "program": "dft", "energy_above_hull_meV_per_atom": 22, "magnetic_order": "none"}, "notes_on_the_results": {"notes": ["The free electrons' plasma energy is 4.74 eV (5.2 across c and 3.7 along c). The plasmon is given for light polarised across c, where the crystal conducts best. That polarisation's ε₁ first rises through zero at 3.79 eV, but with an ε₂ of 4.3 that is too damped to count as a plasmon. With such a loss a zero counts only if its width is under a fifth of its energy, and this one's width is 1.30 eV. The lowest zero that is sharp, or has little loss, is the plasmon at 10.34 eV.", "Up to 8 eV, the mean ε₂ of the transitions between bands has a local peak of 5.9 at 4.3 eV. For light polarised across c, the ε₂ of the transitions between bands is already over 1 at 0.3 eV, the lowest energy that is looked at, so no onset is given. A clear window, in which it stays under 1 just above the plasmon, is looked for only where the plasmon lies under 5 eV.", "At 633 nm, by axis, ε is −11 + 11i across c and −2.5 + 11i along c. Depending on the polarisation, it reflects 70% across c and 49% along c, a contrast of 20 points by the unrounded values.", "Between 0.5 and 5 eV, a small sphere of it in water absorbs with its most prominent peak at 3.72 eV, where its cross-section for each volume is 67 μm² per μm³ and ε is −3.5 + 5.0i for the polarisation that absorbs most. The sphere's plasmon needs ε₁ near −3.5 and a small ε₂.", "From 3.79 eV to 4.31 eV, ε₁ is negative for one polarisation and positive for another, and that is the widest of several such stretches. But to count as hyperbolic it has to be larger in size than ε₂ in both, and no such range is 0.05 eV wide. Within that stretch it comes nearest at 4.00 eV, where ε is 1.4 + 5.2i across c and −1.3 + 4.4i along c."]}, "run_times": {"this_property": ["r²SCAN single point with independent-particle optics (8 atoms, 392 k-points, 129 bands, k·p interpolation between the k-points): 89 s on 4 vCPUs (AMD EPYC)."]}}